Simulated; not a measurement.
{"formula": "GdRu2Ge2", "space_group": "I4/mmm", "property": "Bader charges", "method": {"name": "r²SCAN, with Bader's analysis of the density", "program": "our DFT code", "known_error": "In our tests on over 100 crystals, our DFT code's and VASP's mean charges of an element differed by 0.01 e in the median, and by about 0.3 e at most, in perchlorates, where our DFT code's match a calculation with all the electrons."}, "notes": ["A Bader charge is not an oxidation state: in a salt it's usually smaller, and in an alloy it also counts how the atoms share the space.", "Our own script averages the atoms' charges, and gives any maximum of the density on a bond between two like atoms of a non-metal or metalloid to those atoms.", "Electrons between the atoms, as in an electride, count as an atom's unless the density has a maximum there.", "The remaining notes are on the crystal's structure and ground state.", "r²SCAN can choose the wrong magnetic order in a metal."], "caution": "The crystal's structure or ground state is in some doubt; see the notes after the results.", "values": {"mean_charges_e": {"Gd": 1.67, "Ru": -0.64, "Ge": -0.19}, "mean_basin_volumes_Å3": {"Gd": 17.5, "Ru": 18.9, "Ge": 16.8}}, "structure": {"cell": {"a": 4.251, "c": 9.854}, "sites": [["Gd", "2a", 0, 0, 0], ["Ru", "4d", 0, 0.5, 0.25], ["Ge", "4e", 0, 0, 0.3682]], "relaxed_in": "r²SCAN", "starting_structure": "a calculated one from the Open Quantum Materials Database"}, "ground_state": {"method": "r²SCAN", "program": "our DFT code", "energy_above_hull_meV_per_atom": 0, "magnetic_order": "ferromagnetic", "kind_of_order_is_decided_in_this_method": false}, "notes_on_the_results": {"notes": ["The remaining notes are on the crystal's structure and ground state.", "The magnetic order is undecided, since the lowest states are too close to rank with confidence."]}, "run_times": {"this_property": ["Our DFT code, r²SCAN single point with Bader charges (5 atoms, 1,024 k-points, spin-polarised): 62 s on 4 vCPUs (AMD EPYC)."]}}